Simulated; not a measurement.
{"formula": "VSe3", "space_group": "P2_1/m", "property": "band gap", "method": {"name": "HSE06, without phonons or spin–orbit coupling", "program": "dft", "known_error": "In our tests on 44 magnetic insulators of 3d metals, HSE06 missed the measured gap, mostly an edge of absorption, by 0.7 eV on average, and was usually too wide."}, "notes": ["Whether the gap is direct is judged in the zone of the magnetic cell, which is twice as large as the crystal's primitive cell and folds its bands.", "HSE06 can open a false gap in a magnetic chalcogenide, pnictide or intermetallic compound of V, Cr, Fe, Co or Ni that is really a metal, or make a real gap far too wide: in one of our tests three times the measured one.", "The remaining notes are on the crystal's structure and ground state.", "A non-collinear magnetic order, of which none was calculated, may be lower.", "Without a U, r²SCAN+rVV10 can turn an insulating sulfide or selenide with moments into a metal, as r²SCAN did GaV₄S₈ in our tests, though most such metals had no gap in HSE06 either.", "r²SCAN+rVV10 can give a metal moments that are too large, or that the real one lacks, and can choose the wrong order."], "caution": "The crystal's structure or ground state is in some doubt; see the notes after the results.", "values": {"band_gap_eV": 0.07, "gap_type": "indirect", "least_direct_gap_eV": 0.11}, "structure": {"cell": {"a": 10.049, "b": 3.452, "c": 10.523, "beta": 107.21}, "sites": [["V", "2e", 0.0192, 0.25, 0.3222], ["V", "2e", 0.3596, 0.25, 0.7689], ["Se", "2e", 0.1209, 0.25, 0.5908], ["Se", "2e", 0.4434, 0.25, 0.1359], ["Se", "2e", 0.5494, 0.25, 0.3656], ["Se", "2e", 0.7718, 0.25, 0.1417], ["Se", "2e", 0.7829, 0.25, 0.6432], ["Se", "2e", 0.9445, 0.25, 0.8483]], "relaxed_in": "r²SCAN+rVV10", "starting_structure": "a guess, made by putting other elements into another crystal's structure, and relaxing or resizing it with learned potentials"}, "ground_state": {"method": "r²SCAN+rVV10", "program": "dft", "energy_above_hull_meV_per_atom": 48, "band_gap_eV": 0.0, "magnetic_order": "antiferromagnetic"}, "notes_on_the_results": {"notes": ["The remaining notes are on the crystal's structure and ground state.", "In its magnetic order, a distortion shifts atoms by up to 0.01 Å, which is averaged out in the structure that is given."]}, "run_times": {"this_property": ["HSE06 single point with band energies, 4 runs (32 atoms, 12 k-points, spin-polarised): from 2.4 min (bands at 8 k-points) to 5.2 min (bands at 15 k-points) on 32 vCPUs (AMD EPYC), summing to 14 min.", "PBEsol+U single point, 6 runs (32 atoms, 6 k-points, spin-polarised): 19 to 31 s each on 4 vCPUs (AMD EPYC), summing to 2.4 min.", "PBEsol+U search for the lowest filling of the orbitals (32 atoms, 6 k-points, spin-polarised, light settings): 2.8 min on 16 vCPUs (AMD EPYC).", "HSE06 single point with band energies (32 atoms, 12 k-points, bands at 12 k-points, spin-polarised): 45 min on 32 vCPUs (AMD EPYC).", "Together these used 32 vCPU-hours."]}}